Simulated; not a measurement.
{"material": "amorphous Si₂₉Se₄₀Te₃₁", "nominal_atomic_percent": {"Se": 40.0, "Si": 29.0, "Te": 31.0}, "how_its_cells_were_made": "A learned potential (a NEP) cooled 6 melts of about 100 atoms (starting temperature 1200 K) at 0.7 K/ps, under 0.3 GPa, and another, PET-MAD, annealed them. VASP, in r²SCAN+rVV10 without spin, then relaxed each glass's atoms and volume at 0 K. The melts were cooled under a load, which was chosen to bring six trial glasses near their measured densities. So fast a quench leaves more disorder than a real glass has, and the composition may really crystallise or unmix.", "cell": "Number 2 of 6. One cell's values scatter about the glass's.", "atoms_in_the_cell": {"Se": 40, "Si": 29, "Te": 31}, "structure": {"method": "A learned potential's quench, last relaxed in r²SCAN+rVV10 by our DFT code.", "cubic_cell_side_angstrom": 15.088, "positions_angstrom": {"Se": [[11.38, 13.29, 4.36], [13.28, 7.31, 0.71], [12.1, 0.7, 10.9], [7.5, 11.41, 9.11], [6.34, 7.71, 4.39], [10.62, 1.72, 7.26], [5.16, 4.7, 6.26], [8.01, 6.36, 11.78], [14.33, 13.17, 6.6], [6.53, 3.52, 13.72], [8.99, 4.54, 5.95], [12.3, 6.51, 12.23], [14.88, 9.88, 7.68], [4.73, 9.8, 2.04], [6.42, 7.23, 14.76], [10.44, 12.41, 11.5], [2.35, 12.37, 8.55], [10.12, 3.77, 11.75], [0.89, 0.27, 10.52], [4.28, 5.96, 11.93], [14.01, 12.3, 10.34], [3.66, 9.25, 13.5], [10.72, 12.19, 7.84], [4.21, 12.81, 14.94], [6.62, 7.48, 8.31], [2.83, 3.51, 9.65], [12.67, 11.4, 1.36], [2.37, 12.15, 11.9], [8.61, 14.85, 9.77], [3.75, 5.1, 0.67], [6.88, 1.35, 6.27], [4.5, 0.04, 9.56], [8.0, 12.83, 5.58], [8.89, 9.3, 6.29], [11.46, 15.04, 1.32], [0.11, 4.03, 1.61], [0.82, 6.15, 13.77], [9.61, 0.48, 13.4], [9.34, 1.44, 3.7], [5.21, 10.5, 6.63]], "Si": [[8.71, 11.37, 7.16], [4.68, 4.81, 9.98], [4.0, 11.98, 1.98], [3.88, 1.91, 8.37], [2.76, 11.29, 14.01], [11.11, 12.92, 2.11], [8.52, 7.26, 13.83], [4.54, 3.11, 14.83], [11.12, 3.88, 6.6], [1.72, 11.89, 2.5], [13.95, 7.31, 13.6], [10.18, 14.67, 11.41], [2.32, 4.19, 2.2], [11.3, 4.83, 13.41], [6.67, 8.73, 6.41], [6.24, 5.69, 13.05], [2.38, 14.6, 8.94], [4.77, 6.15, 8.04], [0.2, 6.22, 0.88], [6.24, 11.59, 4.88], [14.72, 11.06, 5.72], [11.37, 0.37, 3.59], [11.19, 1.95, 12.59], [9.3, 12.7, 9.56], [0.48, 13.41, 11.65], [8.94, 2.26, 5.83], [5.82, 2.91, 7.54], [6.58, 9.79, 3.38], [0.1, 12.02, 8.4]], "Te": [[1.45, 0.42, 0.72], [12.83, 10.0, 4.41], [0.31, 7.58, 10.48], [8.8, 9.7, 2.19], [5.51, 1.9, 1.78], [5.46, 9.98, 11.83], [13.96, 7.52, 4.81], [12.14, 5.23, 8.44], [2.74, 8.78, 9.81], [9.85, 5.67, 0.19], [1.59, 7.65, 2.45], [2.32, 5.65, 4.24], [2.07, 0.96, 6.89], [9.56, 9.49, 13.28], [6.85, 3.51, 9.76], [8.77, 12.33, 1.38], [12.48, 12.16, 14.03], [11.87, 7.35, 6.75], [12.59, 4.06, 4.51], [14.33, 9.42, 12.26], [5.06, 13.45, 3.7], [12.77, 2.95, 14.25], [7.28, 11.05, 13.56], [14.36, 14.24, 13.73], [1.88, 10.62, 4.68], [2.7, 7.44, 7.41], [0.43, 13.95, 3.01], [2.95, 1.72, 2.77], [2.93, 1.85, 13.52], [0.89, 10.56, 0.46], [13.43, 1.46, 4.55]]}}, "density": {"method": "The volume that VASP's r²SCAN+rVV10 gave after the learned potential's quench.", "known_error": "It was about 4% under the measured density in 32 chalcogenide glasses and films.", "g_per_cm3": 3.83}, "thermal_conductivity": {"method": "Calculated by the harmonic theory of Allen and Feldman, in r²SCAN+rVV10 without spin, by our plane-wave PAW DFT code. That relaxed the cell's atoms again at its volume, to 0.003 eV/Å, and found its force constants by perturbation theory, at 300 eV and Γ. They were interpolated to 4×4×4 wavevectors, with the long-ranged forces of the Born charges. A mode's diffusivity sums its couplings to the others by the heat flux, and we gave that sum's delta function a Gaussian's standard deviation of 0.42 meV, which is four spacings of the lower half of the modes. The modes have Bose–Einstein statistics, and the structure is frozen at every temperature. Anharmonicity, the long free paths of sound waves, any electrons' heat and a film's interfaces are left out.", "known_error": "It usually reads low, and it failed its check on changes. For about 35 chalcogenide glasses and films at room temperature, it gave a median of about 0.75 of the measured value, and 0.6 to 1.15 for eight in ten. Most bulk selenides read about 0.7, as did Ge₂Sb₂Te₅, the best-measured film, while one laboratory's films and two Te-rich glasses mostly read high. It followed the changes among bulk Ge–Ga–Se glasses, but among like tellurides it did worse than assuming none. Other temperatures are unchecked, and many such glasses soften or crystallise below 600 K.", "at_300_k_w_per_m_k": 0.127, "along_x_y_and_z_at_300_k_w_per_m_k": [0.112, 0.135, 0.134], "by_temperature_w_per_m_k": {"100 K": 0.106, "150 K": 0.115, "200 K": 0.121, "250 K": 0.125, "300 K": 0.127, "400 K": 0.13, "500 K": 0.131, "600 K": 0.132}}, "dielectric_response": {"method": "Perturbation theory in r²SCAN+rVV10 by our DFT code, on one shifted k-point, with the ions' part from the harmonic modes at Γ. One soft mode can dominate that part in a cell.", "known_error": "These weren't checked against measurements, and defect levels in a quenched cell's gap can inflate them. In 99 chalcogenide cells the electronic constant was a median 6% above that of a method in VASP, and the static one 9%.", "electronic_dielectric_constant": 6.11, "static_dielectric_constant": 7.97, "mean_born_charges_e": {"Se": -1.25, "Si": 2.13, "Te": -0.38}}, "run_times": ["r²SCAN+rVV10 relaxation, perturbation theory with a field and Allen–Feldman sums in our DFT code (100 atoms): 1,066 s on 16 vCPUs (AMD EPYC)."]}